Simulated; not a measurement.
{"formula": "Pd2AuBi2", "space_group": "P4/mbm", "property": "Mössbauer parameters", "of": {"nucleus": "197Au"}, "method": {"name": "r²SCAN", "program": "dft", "known_error": "Those of linear gold(I) were 11 to 38% too small, and those of square-planar gold(III) up to 1.9 mm/s off, most of all where the measured one is near zero."}, "notes": ["Spin–orbit coupling is left out, which can move the gradients at and beside Au and Bi. In our tests it moved some heavy elements' by next to nothing, and Bi's in Bi₂Se₃ by over half."], "values": {"sites": {"Au": {"isomer_shift_mm_per_s": null, "quadrupole_splitting_mm_per_s": 1.99, "Vzz_1e21_V_per_m2": 18.8, "asymmetry": 0, "Vzz_axis": "along c"}}}, "structure": {"cell": {"a": 7.376, "c": 3.866}, "sites": [["Pd", "4g", 0.1373, 0.6373, 0], ["Au", "2a", 0, 0, 0], ["Bi", "4h", 0.3357, 0.8357, 0.5]], "relaxed_in": "r²SCAN", "starting_structure": "a calculated one from the Alexandria database"}, "ground_state": {"method": "r²SCAN", "program": "dft", "energy_above_hull_meV_per_atom": 92, "magnetic_order": "none"}, "notes_on_the_results": {"notes": ["The parameters are for atoms at rest. Velocities are for the γ ray of 77.3 keV. The splitting has the sign of eQVzz, for the ground level's tabulated quadrupole moment Q of +547 mb (Stone, IAEA, INDC(NDS)-0833, 2021).", "At Au the isomer shift comes out as +1.07 mm/s.", "By Löwdin's projections in the DFT code, Au's d orbitals hold 9.77 electrons, and dxy + dx²−y² − (dxz + dyz)/2 − dz² is −0.04, with z along the axis of Vzz. These counts move charge from anions to cations, so they compare only between sites with like neighbours, and to about 0.03 electron. A positive imbalance makes Vzz more positive, but uneven p orbitals, which aren't counted, often outweigh it.", "The isomer shift is against a source in Pt, from the density at the nucleus by a straight line that is fitted to the measured shifts of 12 sites. It misses those by nearly a fifth of their range, so the shift isn't given as a value.", "The remaining notes are on the crystal's structure and ground state.", "Spin–orbit coupling takes the ground state's density of states at the Fermi level from 0.33 to 0.43 per eV per atom."]}, "run_times": {"this_property": ["r²SCAN single point with electric field gradients (10 atoms, 1,792 k-points): 94 s on 4 vCPUs (Intel Xeon).", "r²SCAN single point with electric field gradients on a coarser k-mesh as a check (10 atoms, 882 k-points): 62 s on 4 vCPUs (Intel Xeon).", "r²SCAN single point (10 atoms, 400 k-points): 43 s on 4 vCPUs (Intel Xeon).", "Together these used 13 vCPU-minutes."]}}